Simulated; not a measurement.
{"material": "amorphous SiO₂/largely crystalline HfO₂ with an oxide layer of 75% Al and 25% Gd", "family": "dipole layers between amorphous silica and largely crystalline hafnia", "design": {"dopant": "Al", "codopant": "Gd", "share": 25}, "added_cations_1e14_per_cm2": {"Al": 5.44, "Gd": 1.81}, "method": "Learned potentials made this structure. NEP89 quenched the two films, and PET-MAD relaxed them, and then, with every mass set to 25 u, melted the middle of the stack at 5000 K, held it at 3200 K for 4.5 ps, cooled it to 1400 K in 9 ps and then to 100 K, and relaxed it. r²SCAN in VASP at 420 eV (PAW, Γ point, dipole correction) then relaxed it for up to 12 steps, towards 0.12 eV/Å. Atoms tagged 0 stayed where the potentials put them, and those tagged 2 moved as one body. A threshold shift is the vacuum step of a blank, which is the same stack with a layer of HfO₂, less this stack's. The learned potential is poor for open 4f shells, so it melted Y in place of Gd, and only the DFT relaxation tells the two apart. There Gd is trivalent, with its 4f electrons held in the core, so their levels are left out of the gap. Our DFT code has no PAW file of Eu, Gd or Yb with 4f in the core, so VASP calculated these cells. The undoped ones are our DFT code's.", "check_against_measurements": "This method missed its check: for six elements, differences between mean shifts were 0.32 V off, where 0.25 was allowed and predicting no change gives 0.44. That supports a large change's direction, and not its size. The other quantities are unchecked. Measured with Al alone, in other stacks: +40 mV for each 10¹⁴/cm² (Suarez-Segovia et al., IEEE Electron Device Letters), and +0.12 V for 0.56 nm of its oxide (Zheng et al., IEEE Transactions on Electron Devices, 2022). Measured with Gd alone, in other stacks: about −0.35 V from a cap of unknown dose, though +0.11 V without the gate's silicon overlayer (Caraveo-Frescas et al., Applied Physics Letters, 2012).", "limits": "There is no silicon channel, gate metal or fixed charge, and the layer was put at the interface by hand. The potentials have no explicit long-range electrostatics. PET-MAD's energies favour large dipoles more than r²SCAN's do, so it probably exaggerates differences between layers. The slab's free faces can set its gap. The melt's height is fixed by an assumed volume for each oxide, which the added thickness mostly repeats.", "note": "This is one small glass. Its step scatters from glass to glass by 0.6 to 1.2 V, depending on the layer, so only the mean of many is a prediction. A state's shares are of its weight inside VASP's PAW spheres, and another division would give other shares.", "zero_of_the_shifts": "The blank only adds HfO₂ to HfO₂, which should shift nothing, yet its vacuum step lies 0.26 ± 0.05 V from that of the stack with no layer, for an unknown cause. So the zero of these shifts is unsure by about that much, and those from the blank were mostly more negative than the measured ones. This layer's mean shift is negative from the blank and positive from the stack with no layer, so the calculation doesn't show which way it moves a threshold.", "threshold_shift_of_all_cells_V": {"mean": -0.094, "standard_error": 0.076, "cells": 127, "mean_from_the_stack_with_no_layer": 0.171}, "r2SCAN": {"vacuum_step_hafnia_less_silica_eV": -0.097, "slab_gap_eV": 3.846, "highest_filled_state_shares": {"O": 0.93, "Si": 0.0, "Hf": 0.06, "Al": 0.0, "Gd": 0.01}, "lowest_empty_state_shares": {"O": 0.53, "Si": 0.29, "Hf": 0.12, "Al": 0.03, "Gd": 0.02}, "threshold_shift_V": -1.58, "largest_force_left_eV_per_angstrom": 0.254, "dopants": {"Al": {"effective_coordination_number": 3.94, "oxygen_bond_angstrom": 1.793, "share_of_its_oxygens_on_Si": 0.22, "share_of_its_oxygens_on_Hf": 0.78}, "Gd": {"effective_coordination_number": 5.87, "oxygen_bond_angstrom": 2.339, "share_of_its_oxygens_on_Si": 0.08, "share_of_its_oxygens_on_Hf": 0.85}}, "Si_O_Si_bridges": 46, "oxygens_on_one_Si": 4, "O_O_bonds": 0}, "structure_from_the_learned_potentials": {"cell_angstrom": [10.5, 10.5, 29.0], "elements": "O O O O Si O O Si Si Si O O Si O O O O Si Si O O O O O Si Si O Si O O O O O Si Si Si O Si Si Si Si O O O O O O Si O O O O O O O O O O Si Si Si O O Si O O Si O O O Si O O O Hf O O Hf O O O Hf O O Hf O Hf Hf O O O O Hf Hf Hf O O O Hf Hf O O O O O O O Hf Hf Hf Hf O O Hf Hf O O O O Hf O O Hf Hf O Hf O Hf O O O Hf O O O O O O Hf O O O O O O O Al O O Al O Al O Al O Gd Gd Al O O O O O Al", "tags": "01001011111001110110111010011010100000000111001001101010000100000110111021211212122221222112111221122222221111111222111112112112121212122222121111111111111111111111", "positions_angstrom": [[6.782, 2.084, 7.661], [10.141, 8.188, 10.48], [2.41, 1.189, 8.459], [6.141, 0.869, 5.422], [1.371, 5.993, 12.281], [6.708, 7.78, 6.69], [5.48, 7.284, 12.452], [0.079, 2.017, 11.057], [10.284, 4.972, 9.936], [6.696, 8.382, 12.305], [2.784, 3.002, 12.58], [4.824, 8.987, 5.543], [7.979, 6.825, 7.108], [5.156, 1.999, 12.164], [4.706, 6.009, 10.259], [1.066, 5.549, 10.757], [10.348, 5.186, 8.343], [2.49, 0.406, 9.886], [8.764, 7.407, 10.049], [9.706, 1.882, 8.064], [1.495, 1.317, 10.751], [0.226, 0.337, 18.308], [8.971, 5.823, 10.41], [5.014, 4.557, 7.859], [5.317, 0.615, 11.296], [10.426, 5.354, 6.728], [1.465, 5.712, 6.276], [1.38, 3.2, 13.408], [2.104, 9.376, 9.514], [2.702, 5.34, 8.554], [10.23, 3.416, 10.324], [10.083, 3.88, 6.172], [0.188, 2.359, 12.653], [9.359, 0.531, 8.898], [7.016, 2.098, 6.049], [4.957, 0.007, 6.15], [5.346, 5.989, 5.6], [6.513, 0.741, 8.518], [1.21, 9.049, 8.182], [5.143, 7.518, 6.21], [9.977, 2.309, 6.518], [7.518, 7.948, 10.971], [1.393, 9.442, 12.569], [1.103, 4.801, 13.342], [9.336, 6.486, 6.233], [7.905, 10.429, 8.537], [3.864, 0.254, 10.715], [2.366, 6.455, 7.427], [0.948, 1.643, 6.183], [6.018, 9.88, 12.108], [6.196, 1.085, 10.041], [7.331, 5.355, 7.297], [0.381, 7.18, 12.733], [8.602, 1.874, 5.709], [4.019, 3.619, 10.254], [1.222, 7.476, 7.972], [6.362, 3.542, 5.648], [3.753, 7.246, 7.073], [2.174, 0.802, 6.863], [4.51, 6.143, 11.881], [5.979, 4.816, 6.578], [10.334, 9.829, 8.457], [5.356, 10.391, 7.747], [4.13, 4.898, 9.175], [1.809, 9.721, 6.834], [2.972, 6.376, 12.297], [4.182, 3.259, 11.847], [3.577, 0.885, 6.042], [9.474, 0.971, 10.466], [7.453, 8.306, 13.804], [0.097, 8.654, 12.0], [8.545, 7.534, 8.428], [7.499, 5.564, 21.752], [10.357, 9.293, 15.026], [2.248, 6.683, 22.048], [1.952, 4.088, 19.614], [1.363, 2.369, 17.323], [9.25, 1.431, 22.05], [7.118, 1.373, 17.582], [7.497, 8.09, 21.56], [2.331, 1.449, 19.99], [3.998, 4.099, 23.148], [3.989, 2.843, 21.565], [5.748, 8.056, 23.511], [2.247, 1.434, 22.05], [8.721, 9.109, 19.504], [5.75, 6.682, 22.043], [3.997, 9.348, 23.146], [2.25, 5.249, 23.578], [9.151, 1.871, 19.909], [5.675, 1.501, 19.966], [0.495, 8.089, 21.562], [7.39, 5.698, 19.067], [3.171, 2.119, 16.235], [3.981, 4.003, 19.46], [5.751, 5.247, 23.572], [0.496, 2.84, 21.567], [2.107, 0.164, 15.339], [3.965, 0.371, 19.351], [5.749, 1.432, 22.048], [9.249, 2.804, 23.52], [2.245, 8.056, 23.518], [5.748, 10.496, 23.575], [2.249, 10.498, 23.576], [3.997, 0.317, 21.756], [7.497, 2.84, 21.564], [6.092, 4.211, 19.747], [0.213, 9.17, 19.412], [7.287, 2.501, 19.245], [0.607, 2.375, 19.325], [3.96, 7.692, 19.31], [3.951, 8.03, 17.304], [4.649, 1.074, 15.239], [0.498, 9.345, 23.147], [7.499, 9.344, 23.145], [9.249, 10.494, 23.577], [1.29, 5.342, 16.958], [2.275, 6.693, 20.004], [6.0, 7.009, 19.943], [6.591, 0.937, 15.793], [8.007, 5.648, 15.409], [7.499, 0.315, 21.758], [3.938, 9.532, 15.952], [6.864, 7.186, 15.7], [9.247, 8.053, 23.514], [0.687, 5.743, 19.02], [6.003, 9.37, 15.841], [7.5, 4.098, 23.145], [4.044, 2.737, 17.999], [9.247, 5.247, 23.574], [5.446, 9.377, 19.457], [0.499, 4.096, 23.151], [2.677, 9.3, 19.526], [5.747, 2.807, 23.516], [7.182, 7.079, 17.628], [0.499, 0.313, 21.757], [0.5, 5.562, 21.758], [2.247, 2.807, 23.522], [9.25, 6.681, 22.045], [3.99, 8.092, 21.562], [1.467, 2.764, 14.949], [3.997, 5.566, 21.757], [10.226, 3.987, 18.428], [9.215, 6.112, 19.859], [8.333, 0.433, 14.971], [9.301, 9.469, 12.473], [8.858, 9.504, 14.116], [4.903, 4.613, 12.623], [0.466, 7.64, 18.317], [0.444, 3.806, 16.734], [5.314, 6.05, 15.216], [5.344, 4.326, 14.759], [9.525, 3.093, 15.964], [1.515, 9.256, 14.341], [3.817, 3.929, 15.465], [3.224, 6.154, 16.302], [10.499, 0.841, 16.148], [7.049, 8.688, 19.837], [3.602, 0.32, 17.43], [7.628, 4.104, 17.812], [6.637, 3.198, 15.212], [2.784, 8.152, 14.941], [4.035, 5.69, 18.383], [8.032, 4.01, 16.064]]}, "structure_after_r2SCAN": {"cell_angstrom": [10.5, 10.5, 29.0], "elements": "O O O O Si O O Si Si Si O O Si O O O O Si Si O O O O O Si Si O Si O O O O O Si Si Si O Si Si Si Si O O O O O O Si O O O O O O O O O O Si Si Si O O Si O O Si O O O Si O O O Hf O O Hf O O O Hf O O Hf O Hf Hf O O O O Hf Hf Hf O O O Hf Hf O O O O O O O Hf Hf Hf Hf O O Hf Hf O O O O Hf O O Hf Hf O Hf O Hf O O O Hf O O O O O O Hf O O O O O O O Al O O Al O Al O Al O Gd Gd Al O O O O O Al", "tags": "01001011111001110110111010011010100000000111001001101010000100000110111021211212122221222112111221122222221111111222111112112112121212122222121111111111111111111111", "positions_angstrom": [[6.782, 2.084, 7.661], [9.996, 8.246, 10.418], [2.41, 1.189, 8.459], [6.141, 0.869, 5.422], [1.269, 6.175, 12.168], [6.708, 7.78, 6.69], [5.35, 7.388, 12.378], [0.024, 2.063, 11.021], [10.209, 5.018, 9.923], [6.594, 8.448, 12.245], [2.658, 3.094, 12.553], [4.824, 8.987, 5.543], [7.979, 6.825, 7.108], [5.071, 2.078, 12.146], [4.68, 6.043, 10.216], [0.98, 5.7, 10.657], [10.348, 5.186, 8.343], [2.441, 0.431, 9.9], [8.65, 7.416, 10.043], [9.706, 1.882, 8.064], [1.453, 1.412, 10.687], [-0.31, 0.551, 18.054], [8.874, 5.832, 10.396], [5.014, 4.557, 7.859], [5.257, 0.696, 11.281], [10.426, 5.354, 6.728], [1.465, 5.712, 6.276], [1.221, 3.367, 13.306], [2.087, 9.391, 9.52], [2.702, 5.34, 8.554], [10.182, 3.468, 10.307], [10.083, 3.88, 6.172], [0.084, 2.422, 12.603], [9.359, 0.531, 8.898], [7.016, 2.098, 6.049], [4.957, 0.007, 6.15], [5.346, 5.989, 5.6], [6.513, 0.741, 8.518], [1.21, 9.049, 8.182], [5.143, 7.518, 6.21], [9.977, 2.309, 6.518], [7.36, 7.938, 10.895], [1.096, 9.717, 12.371], [0.957, 4.957, 13.173], [9.336, 6.486, 6.233], [7.905, 10.429, 8.537], [3.804, 0.301, 10.736], [2.366, 6.455, 7.427], [0.948, 1.643, 6.183], [5.961, 9.961, 12.066], [6.14, 1.133, 10.014], [7.331, 5.355, 7.297], [0.296, 7.356, 12.658], [8.602, 1.874, 5.709], [3.962, 3.639, 10.243], [1.222, 7.476, 7.972], [6.362, 3.542, 5.648], [3.753, 7.246, 7.073], [2.174, 0.802, 6.863], [4.407, 6.238, 11.818], [5.979, 4.816, 6.578], [10.334, 9.829, 8.457], [5.356, 10.391, 7.747], [4.13, 4.898, 9.175], [1.809, 9.721, 6.834], [2.869, 6.516, 12.195], [4.074, 3.323, 11.845], [3.577, 0.885, 6.042], [9.439, 0.989, 10.456], [7.267, 8.374, 13.765], [-0.128, 8.784, 11.915], [8.545, 7.534, 8.428], [6.91, 5.75, 21.416], [10.112, 9.473, 14.83], [1.658, 6.869, 21.712], [1.393, 4.3, 19.347], [0.965, 2.559, 17.128], [8.66, 1.618, 21.714], [6.653, 1.59, 17.299], [6.908, 8.276, 21.224], [1.76, 1.629, 19.683], [3.408, 4.285, 22.812], [3.4, 3.029, 21.229], [5.158, 8.242, 23.175], [1.658, 1.62, 21.714], [8.194, 9.319, 19.238], [5.16, 6.868, 21.707], [3.407, 9.534, 22.81], [1.661, 5.435, 23.242], [8.583, 2.097, 19.595], [5.126, 1.651, 19.658], [-0.095, 8.276, 21.226], [6.807, 5.85, 18.897], [2.813, 2.338, 16.074], [3.401, 4.256, 19.245], [5.161, 5.434, 23.236], [-0.094, 3.026, 21.231], [1.79, 0.46, 15.082], [3.412, 0.537, 19.109], [5.159, 1.618, 21.712], [8.659, 2.99, 23.184], [1.656, 8.242, 23.182], [5.158, 10.682, 23.239], [1.659, 10.684, 23.24], [3.408, 0.503, 21.42], [6.908, 3.026, 21.228], [5.504, 4.38, 19.493], [-0.344, 9.364, 19.137], [6.716, 2.682, 18.988], [0.056, 2.591, 19.041], [3.403, 7.891, 19.02], [3.554, 8.265, 17.028], [4.32, 1.309, 15.042], [-0.092, 9.531, 22.811], [6.909, 9.53, 22.809], [8.659, 10.681, 23.24], [0.861, 5.563, 16.678], [1.697, 6.892, 19.679], [5.36, 7.132, 19.67], [6.263, 1.192, 15.498], [7.667, 5.939, 15.461], [6.909, 0.501, 21.422], [3.631, 9.783, 15.718], [6.474, 7.45, 15.637], [8.658, 8.239, 23.178], [0.134, 5.955, 18.688], [5.674, 9.588, 15.586], [6.91, 4.284, 22.809], [3.566, 2.984, 17.81], [8.657, 5.433, 23.238], [4.889, 9.529, 19.163], [-0.091, 4.282, 22.815], [2.122, 9.482, 19.187], [5.157, 2.993, 23.18], [6.638, 7.464, 17.615], [-0.091, 0.499, 21.421], [-0.09, 5.748, 21.422], [1.657, 2.993, 23.186], [8.66, 6.867, 21.709], [3.4, 8.278, 21.226], [1.152, 3.069, 14.869], [3.407, 5.752, 21.421], [9.747, 4.191, 18.074], [8.65, 6.273, 19.563], [8.017, 0.587, 14.746], [8.992, 9.486, 12.344], [8.59, 9.627, 14.003], [4.75, 4.718, 12.588], [-0.133, 7.841, 18.017], [0.104, 3.991, 16.43], [4.999, 6.275, 15.052], [5.037, 4.548, 14.633], [9.149, 3.307, 15.68], [1.248, 9.546, 14.139], [3.495, 4.138, 15.265], [2.809, 6.391, 16.023], [10.122, 1.059, 15.917], [6.514, 8.778, 19.369], [3.203, 0.546, 17.178], [7.132, 4.305, 17.632], [6.338, 3.427, 15.01], [2.526, 8.44, 14.64], [3.492, 5.913, 18.114], [7.692, 4.236, 15.93]]}, "run_times": ["melt and quench of 2 cells with the learned potential PET-MAD, 64 runs (164 atoms): 2,095 to 5,584 s each on 4 vCPUs (AMD EPYC, Intel Xeon).", "r²SCAN relaxation in VASP, 128 runs (164 atoms): 663 to 18,390 s each on 16 vCPUs (AMD EPYC, Intel Xeon).", "HSE06 single point in VASP, 4 runs (164 atoms): 1,049 to 1,639 s each on 16 vCPUs (AMD EPYC, Intel Xeon)."]}